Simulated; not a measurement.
{"formula": "TlPdPuS3", "space_group": "Cmcm", "property": "orbital make-up of the electronic states", "method": {"name": "r²SCAN, with Löwdin's projections of the states", "program": "our DFT code", "known_error": "In our tests on 61 crystals, our DFT code and VASP agreed within 0.05 eV on a centre and 1 point on a share nine times in ten, but another choice of orbitals often changes a share by 10 to 60% of itself, and typically moves a centre by 0.1 eV, or by 0.3 for an early metal's d and 0.7 for a metal's p."}, "notes": ["Our DFT code projects the states on free atoms' orbitals, made orthogonal by Löwdin's method, and our own script averages over energy, so counts and shares are approximate.", "A shell's centre is the mean energy of the middle 80% of its filled states, over all its element's atoms, and its marks are the means around their 10% and 90% points. Its count includes its share of the bonds, so a formally empty shell has one too.", "Energies are from the Fermi level, and states are counted down to −12 eV, or −17 for Tl 6s, Tl 6p, Pu 6d and S 3p. A shell may have gaps between its marks, so its centre is a mean and needn't be a level. Weight in a distant band can pull a mark far out, and the centre too.", "In reality the 5f states of Pu are much changed by spin–orbit coupling and by correlation, which are left out, so their figures are only a rough guide.", "Densities of states are of both spins, and are converged to about 5%, except beside narrow peaks and in dips. Those at the Fermi level are averaged over about 0.1 eV, so beside a steep edge they take in its tail.", "The rest of the states lies in shells that aren't named, such as most elements' outer s, or in no orbital, as between the atoms. Most metals' empty p shells aren't projected on, so their neighbours' counts and shares take in part of that weight.", "The d shell of Pu is wide enough to take in part of the neighbours' states, so its weight in the filled states and at the Fermi level can be too high.", "These states are calculated without spin–orbit coupling, which would split Tl 6p.", "The remaining notes are on the crystal's structure and ground state.", "A partly filled 5f shell has several states in r²SCAN, and a calculation can end in one that is up to 0.1 eV per atom above the lowest, with another gap and another ranking of the magnetic orders.", "r²SCAN puts the filled 5f levels of plutonium too high and the empty ones too low, which can close a gap.", "r²SCAN can give a metal moments that are too large, or that the real one lacks, and can choose the wrong order."], "caution": "The crystal's structure or ground state is in some doubt; see the notes after the results.", "values": {"filled_shells": {"Tl 6s": {"electrons_per_atom": 1.8, "centre_eV": -4.69, "lower_mark_eV": -6.3, "upper_mark_eV": -1.7}, "Tl 6p": {"electrons_per_atom": 0.9, "centre_eV": null, "lower_mark_eV": null, "upper_mark_eV": -0.6}, "Pd 4d": {"electrons_per_atom": 9.0, "centre_eV": -2.63, "lower_mark_eV": -4.4, "upper_mark_eV": -0.8}, "Pu 6d": {"electrons_per_atom": 2.5, "centre_eV": null, "lower_mark_eV": null, "upper_mark_eV": -1.3}, "Pu 5f": {"electrons_per_atom": 5.1, "centre_eV": -1.37, "lower_mark_eV": -2.7, "upper_mark_eV": -0.5}, "S 3p": {"electrons_per_atom": 4.4, "centre_eV": -2.98, "lower_mark_eV": -4.8, "upper_mark_eV": -0.9}}, "states_at_the_fermi_level_per_eV_per_atom": 0.21, "mean_states_per_eV_per_atom_in_ranges_from_the_fermi_level": {"−1.5 to 0 eV": 1.02, "−0.3 to 0 eV": 0.47, "0 to 0.3 eV": 0.22, "0 to 1.5 eV": 0.44}, "shares_at_the_fermi_level_percent": {"S 3p": 34, "Pd 4d": 26, "Pu 5f": 24, "Tl 6p": 6, "Tl 6s": 4, "Pu 6d": 3, "the rest": 3}, "states_at_the_fermi_level_per_eV_per_atom_of_its_element": {"Tl 6s": 0.047, "Tl 6p": 0.074, "Pd 4d": 0.34, "Pu 6d": 0.039, "Pu 5f": 0.3, "S 3p": 0.14}}, "structure": {"cell": {"a": 4.057, "b": 13.28, "c": 10.421}, "sites": [["Tl", "4c", 0, 0.26, 0.25], ["Pd", "4c", 0, 0.5729, 0.25], ["Pu", "4a", 0, 0, 0], ["S", "4c", 0, 0.9575, 0.25], ["S", "8f", 0, 0.3699, 0.5332]], "relaxed_in": "r²SCAN", "starting_structure": "a calculated one from the Alexandria database"}, "ground_state": {"method": "r²SCAN", "program": "our DFT code", "energy_above_hull_meV_per_atom": 77, "magnetic_order": "antiferromagnetic"}, "notes_on_the_results": {"notes": ["Part of Tl 6p lies far down, among the s bands, which pull its lower mark down to −12.0 eV, and can pull its centre too, which comes out at −4.00 eV, so neither is given as a value.", "Part of Pu 6d lies far down, among the s bands, which pull its lower mark down to −12.9 eV, and can pull its centre too, which comes out at −5.12 eV, so neither is given as a value.", "Within 1.5 eV of the Fermi level the density of states, per eV and atom and averaged over about 0.1 eV, is highest (1.82) at −1.20 eV. It stays above half of that from −2.08 to −0.88 eV, which reaches beyond those 1.5 eV. Within 1.5 eV of the Fermi level it is lowest (0.14) at the upper end of that range.", "The remaining notes are on the crystal's structure and ground state.", "The ground state's moments on plutonium are the spins alone, without the orbital moments that spin–orbit coupling brings. The real moments on plutonium, and their order, may be quite different, or they may vanish.", "Spin–orbit coupling takes the ground state's density of states at the Fermi level from 0.21 to 0.28 per eV per atom."]}, "run_times": {"this_property": ["Our DFT code, r²SCAN single point with density of states (24 atoms, 108 k-points, 560-point k-mesh for the density of states, spin-polarised): 2.5 min on 16 vCPUs (Intel Xeon)."]}}